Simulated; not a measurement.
{"material": "Pm-3m MgAg(100) on P6₃/mmc NiAs(10-10)", "family": "joints between two conductors", "design": {"substrate": "NiAs", "film": "MgAg", "fit": 1}, "method": "One abrupt interface between two stoichiometric slabs in vacuum, at 0 K, with the film strained to the substrate. Indices are on the axes of each space group's standard setting. Each crystal was relaxed beforehand in r²SCAN+rVV10 in VASP. The learned potential PET-MAD ranked its faces and endings, and with D3 chose the arrangement, and but for magnetic metals and some other magnets set the film's thinning and inner displacements and each slab's far face, which DFT holds as they are. r²SCAN+rVV10 in our DFT code (PAW, 480 eV, dipole correction) relaxed up to 6 Å on each side of the interface, and the same atoms of each slab alone, for up to three pairs of endings. The values are those of the pair with the highest work of separation less the cost of its two cuts, which is the potential's less what the bare slabs gain in DFT.", "check_against_measurements": {"summary": "The works were compared with published values for 30 pairs. The 6 pairs of solid elements, whose values rest on estimated surface energies, were 0.27 J/m² off (root mean square), but the 24 of a metal on a carbide, nitride or boride, mostly measured as liquid drops and then raised by 28% (the median by which the solid metals' calculated surface energies exceed their liquids' measured surface tensions), were 1.3 J/m² too high on average, and their differences hardly beat predicting none (1.15 against 1.26 J/m²). The work functions of 41 faces, nearly all of elements, were 0.31 eV off, and 0.11 eV too low on average. Works between other compounds, and the distance, are unchecked. About a fifth of the library was added after this comparison: most of its magnets, ordered alloys and semimetals, every crystal of over 24 atoms, and those with Pr, Nd or a noble gas.", "properties": {"work of separation": {"bar": "missed, with an error in a change of 1.18 J/m², against a bar of 0.45 and 1.44 for predicting no change", "least_change_taken_as_resolved": "1.45 J/m²"}, "contact potential": {"bar": "missed, with an error in a change of 0.41 eV, against a bar of 0.30 and 0.82 for predicting no change", "least_change_taken_as_resolved": "0.45 eV"}}}, "warnings": ["Nothing tests how far the two crystals would react in time, or whether this interface could be grown. Other faces, endings or oxygen contents can give very different values."], "caution": "Some of these results are doubtful; see the notes after them.", "substrate": {"formula": "NiAs", "space_group": "P6_3/mmc", "lattice_lengths_A": [3.593, 3.593, 4.999], "face": "(10-10)", "cells_in_the_ending": 1, "outer_planes_before_relaxing": "As, Ni₂ at 1.0 Å, As at 2.1 Å", "on_the_relaxed_bare_face": "each element's outermost atom lies at a depth of 0.0 Å for As and 1.1 Å for Ni", "bare_work_function_eV": 5.08}, "film": {"formula": "MgAg", "space_group": "Pm-3m", "lattice_lengths_A": [3.286, 3.286, 3.286], "face": "(100)", "cells_in_the_ending": 1, "outer_planes_before_relaxing": "Mg, Ag at 1.6 Å", "on_the_relaxed_bare_face": "each element's outermost atom lies at a depth of 0.0 Å for Mg and 1.6 Å for Ag", "note": "The lattice lengths are the unstrained crystal's, and the bare levels the strained film's.", "bare_work_function_eV": 3.49}, "fit": "10 cells of MgAg(100) on 6 of NiAs(10-10), with [012] along [1-210], in 107.8 Å² and 176 atoms; the film is strained by +2.1% and −2.2% in the plane and +0.4% along its normal", "values": {"work_of_separation_J_per_m2": 1.8, "shortest_distance_across_A": 2.48, "contact_potential_eV": -1.59}, "standard_errors": {}, "definitions": {"work_of_separation_J_per_m2": "The energy to part the interface into two relaxed slabs, with the film still strained.", "shortest_distance_across_A": "The shortest distance between an atom of the substrate and one of the film.", "contact_potential_eV": "The film's work function less the substrate's, on the bare faces that join."}, "search": ["the learned potential PET-MAD, with D3's dispersion, relaxed 32 placings of 2 pairs of endings, and has a work of separation of 2.11 J/m² for this one", "NiAs ends, before relaxing and in one cell of its face, in As, Ni₂ at 1.0 Å, As at 2.1 Å", "MgAg ends, before relaxing and in one cell of its face, in Mg, Ag at 1.6 Å"], "other_endings": ["in the same DFT with MgAg ending in Ag, Mg at 1.6 Å, which ranks 0.13 J/m² behind: contact potential −0.88 eV and work of separation 1.69 J/m², with a bare work function of 4.20 eV for MgAg and Ag–As nearest across (its joined cell's furthest atom, of Ag, moved 2.00 Å; less sure, for a rearranged joined cell and the start of a reaction or of mixing)"], "bonding": "shortest distance across 2.48 Å (Mg–As, the film's atom first); contacts within 1.17 times their covalent radii and 0.7 Å of both atoms' shortest: Mg–As 19.5 per nm² at 2.48–2.99 Å, Mg–Ni 15.8 per nm² at 2.60–3.10 Å, Ag–As 0.9 per nm² at 3.00 Å", "structure": {"cell_A": [[7.187, 0.0, 0.0], [0.0, 14.998, 0.0], [0.0, 0.0, 38.4]], "symbols": "As Ni Ni As As Ni Ni As As Ni Ni As As Ni Ni As As Ni Ni As As Ni Ni As As Ni Ni As As Ni Ni As As Ni Ni As As Ni Ni As As Ni Ni As As Ni Ni As As Ni Ni As As Ni Ni As As Ni Ni As As Ni Ni As As Ni Ni As As Ni Ni As As Ni Ni As As Ni Ni As As Ni Ni As As Ni Ni As As Ni Ni As As Ni Ni As Ag Mg Ag Mg Ag Mg Ag Mg Ag Mg Ag Mg Ag Mg Ag Mg Ag Mg Ag Mg Ag Mg Ag Mg Ag Mg Ag Mg Ag Mg Ag Mg Ag Mg Ag Mg Ag Mg Ag Mg Ag Mg Ag Mg Ag Mg Ag Mg Ag Mg Ag Mg Ag Mg Ag Mg Ag Mg Ag Mg Ag Mg Ag Mg Ag Mg Ag Mg Ag Mg Ag Mg Ag Mg Ag Mg Ag Mg Ag Mg", "substrate_atoms": 96, "positions_from_the_learned_potential_A": [[7.19, 1.25, 7.08], [1.79, 0.04, 8.13], [1.8, 2.46, 8.13], [3.59, 3.75, 8.93], [1.8, 1.25, 10.12], [3.59, 14.99, 11.09], [3.59, 2.51, 11.09], [1.8, 3.75, 12.12], [0.0, 1.25, 13.15], [1.8, 0.0, 14.17], [1.8, 2.5, 14.17], [3.6, 3.73, 15.2], [1.81, 1.28, 16.24], [7.13, 0.04, 17.2], [0.1, 2.53, 17.18], [1.92, 3.35, 18.6], [7.19, 6.25, 7.08], [1.79, 5.04, 8.13], [1.8, 7.46, 8.13], [3.59, 8.75, 8.93], [1.8, 6.25, 10.12], [3.59, 4.99, 11.09], [3.59, 7.51, 11.09], [1.8, 8.75, 12.12], [0.0, 6.25, 13.15], [1.82, 5.0, 14.15], [1.79, 7.5, 14.21], [3.6, 8.74, 15.2], [1.85, 6.22, 16.27], [0.04, 5.04, 17.19], [0.02, 7.5, 17.25], [1.8, 8.79, 18.13], [7.19, 11.24, 7.08], [1.79, 10.03, 8.13], [1.8, 12.46, 8.13], [3.59, 13.75, 8.93], [1.8, 11.25, 10.12], [3.59, 9.99, 11.09], [3.59, 12.5, 11.09], [1.8, 13.75, 12.12], [0.0, 11.25, 13.15], [1.8, 10.0, 14.2], [1.77, 12.5, 14.15], [3.57, 13.69, 15.15], [1.73, 11.28, 16.27], [7.13, 10.03, 17.27], [7.13, 12.55, 17.23], [1.68, 14.04, 18.44], [3.59, 1.25, 7.08], [5.39, 0.04, 8.13], [5.39, 2.46, 8.13], [7.19, 3.75, 8.93], [5.39, 1.25, 10.12], [7.19, 14.99, 11.09], [0.0, 2.51, 11.09], [5.39, 3.75, 12.12], [3.59, 1.25, 13.15], [5.36, 0.0, 14.18], [5.41, 2.51, 14.16], [0.03, 3.78, 15.16], [5.4, 1.3, 16.25], [3.54, 14.99, 17.09], [3.67, 2.48, 17.28], [5.57, 3.75, 18.18], [3.59, 6.25, 7.08], [5.39, 5.04, 8.13], [5.39, 7.46, 8.13], [7.19, 8.75, 8.93], [5.39, 6.25, 10.12], [7.19, 4.99, 11.09], [0.0, 7.51, 11.09], [5.39, 8.75, 12.12], [3.59, 6.25, 13.15], [5.39, 5.01, 14.2], [5.39, 7.5, 14.16], [7.17, 8.76, 15.2], [5.4, 6.28, 16.27], [3.69, 4.97, 17.22], [3.61, 7.48, 17.29], [5.37, 8.73, 18.37], [3.59, 11.24, 7.08], [5.39, 10.03, 8.13], [5.39, 12.46, 8.13], [7.19, 13.75, 8.93], [5.39, 11.25, 10.12], [7.19, 9.99, 11.09], [0.0, 12.5, 11.09], [5.39, 13.75, 12.12], [3.59, 11.25, 13.15], [5.39, 10.0, 14.18], [5.39, 12.5, 14.18], [7.18, 13.77, 15.18], [5.36, 11.28, 16.28], [3.57, 10.03, 17.21], [3.48, 12.5, 17.27], [5.24, 13.78, 18.14], [2.47, 2.65, 31.32], [0.31, 1.9, 29.77], [2.47, 2.65, 28.1], [0.32, 1.9, 26.48], [2.47, 2.65, 24.83], [0.28, 1.84, 23.19], [2.2, 2.46, 21.44], [7.17, 1.71, 19.65], [3.91, 5.65, 31.32], [1.75, 4.9, 29.77], [3.91, 5.65, 28.1], [1.75, 4.9, 26.48], [3.91, 5.65, 24.83], [1.79, 4.8, 23.14], [3.86, 5.92, 21.59], [1.82, 5.91, 19.15], [6.78, 4.15, 31.32], [4.63, 3.4, 29.77], [6.78, 4.15, 28.1], [4.63, 3.4, 26.48], [6.78, 4.15, 24.83], [4.58, 3.44, 23.21], [6.78, 4.13, 21.52], [4.22, 3.62, 20.26], [2.47, 10.15, 31.32], [0.31, 9.4, 29.77], [2.47, 10.15, 28.1], [0.32, 9.4, 26.48], [2.47, 10.15, 24.83], [0.38, 9.36, 23.24], [2.52, 10.38, 21.63], [0.22, 9.13, 20.14], [5.34, 8.65, 31.32], [3.19, 7.9, 29.77], [5.34, 8.65, 28.1], [3.19, 7.9, 26.48], [5.35, 8.65, 24.83], [3.12, 7.97, 23.24], [5.36, 8.64, 21.79], [3.32, 8.22, 20.13], [1.03, 7.15, 31.32], [6.06, 6.4, 29.77], [1.03, 7.15, 28.1], [6.06, 6.4, 26.48], [1.03, 7.15, 24.83], [6.06, 6.35, 23.21], [0.98, 6.93, 21.59], [5.9, 6.25, 19.56], [3.91, 13.15, 31.32], [1.75, 12.4, 29.77], [3.91, 13.15, 28.1], [1.75, 12.4, 26.48], [3.91, 13.15, 24.83], [1.72, 12.5, 23.18], [3.94, 13.09, 21.55], [1.68, 11.56, 19.26], [6.78, 11.65, 31.32], [4.63, 10.9, 29.77], [6.78, 11.65, 28.1], [4.63, 10.9, 26.48], [6.78, 11.65, 24.83], [4.67, 10.94, 23.22], [6.85, 11.48, 21.57], [4.89, 11.21, 19.48], [5.34, 1.15, 31.32], [3.19, 0.4, 29.77], [5.34, 1.15, 28.1], [3.19, 0.4, 26.48], [5.35, 1.15, 24.83], [3.21, 0.41, 23.21], [5.3, 1.23, 21.63], [3.59, 0.69, 19.57], [1.03, 14.65, 31.32], [6.06, 13.9, 29.77], [1.03, 14.65, 28.1], [6.06, 13.9, 26.48], [1.03, 14.65, 24.83], [6.1, 13.9, 23.23], [1.5, 14.66, 21.25], [6.38, 13.85, 20.34]], "relaxed_positions_A": [[7.19, 1.25, 7.08], [1.79, 0.04, 8.13], [1.8, 2.46, 8.13], [3.59, 3.75, 8.93], [1.8, 1.25, 10.12], [3.59, 14.99, 11.09], [3.59, 2.51, 11.09], [1.8, 3.75, 12.12], [0.0, 1.25, 13.15], [1.8, -0.0, 14.17], [1.8, 2.5, 14.17], [3.59, 3.7, 15.2], [1.8, 1.26, 16.25], [7.13, 0.03, 17.24], [0.06, 2.51, 17.14], [1.87, 3.45, 18.45], [7.19, 6.25, 7.08], [1.79, 5.04, 8.13], [1.8, 7.46, 8.13], [3.59, 8.75, 8.93], [1.8, 6.25, 10.12], [3.59, 4.99, 11.09], [3.59, 7.51, 11.09], [1.8, 8.75, 12.12], [0.0, 6.25, 13.15], [1.84, 5.0, 14.17], [1.78, 7.5, 14.22], [3.61, 8.71, 15.2], [1.84, 6.25, 16.27], [0.11, 5.01, 17.25], [-0.01, 7.49, 17.24], [1.8, 8.76, 18.14], [7.19, 11.24, 7.08], [1.79, 10.03, 8.13], [1.8, 12.46, 8.13], [3.59, 13.75, 8.93], [1.8, 11.25, 10.12], [3.59, 9.99, 11.09], [3.59, 12.5, 11.09], [1.8, 13.75, 12.12], [0.0, 11.25, 13.15], [1.81, 10.0, 14.22], [1.76, 12.5, 14.16], [3.57, 13.67, 15.15], [1.74, 11.26, 16.27], [7.14, 10.02, 17.29], [7.14, 12.55, 17.23], [1.7, 14.03, 18.45], [3.59, 1.25, 7.08], [5.39, 0.04, 8.13], [5.39, 2.46, 8.13], [7.19, 3.75, 8.93], [5.39, 1.25, 10.12], [7.19, 14.99, 11.09], [0.0, 2.51, 11.09], [5.39, 3.75, 12.12], [3.59, 1.25, 13.15], [5.36, -0.0, 14.19], [5.42, 2.5, 14.19], [0.03, 3.8, 15.16], [5.39, 1.26, 16.27], [3.53, 14.98, 17.1], [3.66, 2.47, 17.28], [5.55, 3.76, 18.15], [3.59, 6.25, 7.08], [5.39, 5.04, 8.13], [5.39, 7.46, 8.13], [7.19, 8.75, 8.93], [5.39, 6.25, 10.12], [7.19, 4.99, 11.09], [0.0, 7.51, 11.09], [5.39, 8.75, 12.12], [3.59, 6.25, 13.15], [5.38, 5.0, 14.21], [5.4, 7.5, 14.18], [7.17, 8.77, 15.21], [5.41, 6.23, 16.29], [3.64, 4.95, 17.21], [3.62, 7.47, 17.29], [5.38, 8.73, 18.37], [3.59, 11.24, 7.08], [5.39, 10.03, 8.13], [5.39, 12.46, 8.13], [7.19, 13.75, 8.93], [5.39, 11.25, 10.12], [7.19, 9.99, 11.09], [0.0, 12.5, 11.09], [5.39, 13.75, 12.12], [3.59, 11.25, 13.15], [5.38, 9.99, 14.18], [5.4, 12.49, 14.21], [7.19, 13.78, 15.19], [5.37, 11.28, 16.29], [3.6, 10.01, 17.19], [3.47, 12.48, 17.28], [5.24, 13.75, 18.13], [2.48, 2.67, 31.38], [0.32, 1.92, 29.82], [2.48, 2.67, 28.15], [0.32, 1.92, 26.54], [2.48, 2.67, 24.89], [0.28, 1.85, 23.22], [2.23, 2.53, 21.54], [7.21, 1.79, 19.68], [3.91, 5.67, 31.38], [1.76, 4.92, 29.82], [3.91, 5.67, 28.15], [1.76, 4.92, 26.54], [3.92, 5.67, 24.89], [1.78, 4.84, 23.22], [3.82, 5.89, 21.59], [1.85, 5.97, 19.18], [6.79, 4.17, 31.38], [4.63, 3.42, 29.82], [6.79, 4.17, 28.15], [4.63, 3.42, 26.54], [6.79, 4.17, 24.89], [4.59, 3.45, 23.23], [6.81, 4.16, 21.56], [4.22, 3.6, 20.24], [2.48, 10.17, 31.38], [0.32, 9.42, 29.82], [2.48, 10.17, 28.15], [0.32, 9.42, 26.54], [2.48, 10.17, 24.89], [0.39, 9.39, 23.28], [2.5, 10.4, 21.65], [0.21, 9.17, 20.17], [5.35, 8.67, 31.38], [3.2, 7.92, 29.82], [5.35, 8.67, 28.15], [3.2, 7.92, 26.54], [5.35, 8.67, 24.89], [3.13, 7.98, 23.28], [5.39, 8.63, 21.85], [3.36, 8.26, 20.17], [1.04, 7.17, 31.38], [6.07, 6.42, 29.82], [1.04, 7.17, 28.15], [6.07, 6.42, 26.54], [1.04, 7.17, 24.89], [6.05, 6.35, 23.23], [1.0, 6.98, 21.64], [5.9, 6.25, 19.58], [3.91, 13.17, 31.38], [1.76, 12.42, 29.82], [3.91, 13.17, 28.15], [1.76, 12.42, 26.54], [3.92, 13.17, 24.89], [1.74, 12.52, 23.22], [3.94, 13.13, 21.56], [1.69, 11.53, 19.24], [6.79, 11.67, 31.38], [4.63, 10.92, 29.82], [6.79, 11.67, 28.15], [4.63, 10.92, 26.54], [6.79, 11.67, 24.89], [4.67, 10.96, 23.22], [6.87, 11.53, 21.59], [4.88, 11.21, 19.5], [5.35, 1.17, 31.38], [3.2, 0.42, 29.82], [5.35, 1.17, 28.15], [3.2, 0.42, 26.54], [5.35, 1.17, 24.89], [3.23, 0.43, 23.26], [5.31, 1.22, 21.64], [3.58, 0.68, 19.6], [1.04, 14.67, 31.38], [6.07, 13.92, 29.82], [1.04, 14.67, 28.15], [6.07, 13.92, 26.54], [1.04, 14.67, 24.89], [6.11, 13.92, 23.24], [1.47, 14.74, 21.35], [6.42, 13.88, 20.31]], "largest_force_eV_per_A": 0.019}, "notes_on_the_results": {"warnings": ["The joined cell has rearranged, moving an atom of Mg in MgAg by 1.3 Å, and another search could end elsewhere."]}, "run_times": ["structure search with the learned potential PET-MAD and D3 (176 atoms): 500 s on 16 vCPUs (AMD EPYC).", "r²SCAN+rVV10 relaxation of a slab in our DFT code, 5 runs (80 to 176 atoms): 39 to 744 s each on 16 vCPUs (AMD EPYC).", "r²SCAN+rVV10 single point of a slab in our DFT code, 5 runs (80 to 176 atoms): 44 to 727 s each on 16 vCPUs (AMD EPYC)."]}